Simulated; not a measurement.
{"formula": "Zr2Rh", "space_group": "Cmcm", "property": "relaxed structure and formation energy", "method": {"name": "r²SCAN", "program": "dft", "known_error": "On alloys and other crystals with few anions or none in our tests, it missed measured formation enthalpies by 0.05 eV per atom and volumes by 1.5% on average. Its competing phases and elements may have used any of our builds. Put on one zero, their energies agreed within 0.13 meV per atom in nine of ten, but about one magnetic run in fifty ended in another state."}, "notes": ["A learned potential took the relaxation's first steps, and DFT finished it. No distortion of lower symmetry was looked for, except any that an order of spins or orbitals brings, so the crystal may be unstable against one.", "The hull is built from a list of measured and predicted phases of these elements, in the same method. Most of those were relaxed by a learned potential and then loosely by DFT, which in a few left the potential's cell as it was.", "In our tests the cohesive energies of 22 transition metals missed by 0.4 eV per atom on average, and a compound carries its elements' errors in proportion.", "The states at the Fermi level are averaged over about 0.1 eV.", "A label such as Zr1 counts that element's sites, in the structure's order.", "The formation energy is relative to ω-Zr (lower in r²SCAN than its usual form) and fcc Rh."], "caution": "Some of these results are doubtful; see the notes after them.", "structure": {"cell": {"a": 3.439, "b": 14.195, "c": 4.712}, "sites": [["Zr", "4c", 0, 0.0766, 0.25], ["Zr", "4c", 0, 0.7616, 0.25], ["Rh", "4c", 0, 0.4212, 0.25]], "relaxed_in": "r²SCAN", "before_relaxation": {"source": "a calculated one from the Alexandria database", "space_group": "Cmcm", "cell": {"a": 3.441, "b": 14.28, "c": 4.741}, "sites": [["Zr", "4c", 0, 0.0768, 0.25], ["Zr", "4c", 0, 0.7605, 0.25], ["Rh", "4c", 0, 0.42, 0.25]]}}, "values": {"formation_energy_eV_per_atom": -0.547, "energy_above_hull_meV_per_atom": 45, "cohesive_energy_eV_per_atom": 6.15, "band_gap_eV": 0.0, "states_at_fermi_level_per_eV_per_atom": 0.77, "unenhanced_sommerfeld_coefficient_mJ_per_K2_per_mol_of_atoms": 1.81, "density_g_per_cm3": 8.24, "volume_Å3_per_atom": 19.17, "magnetic_order": "ferromagnetic", "kind_of_order_is_decided_in_this_method": false, "net_moment_μB_per_formula_unit": 0.15, "dimensions_of_bonding": 3, "is_polar": false, "nearest_neighbours_Å": {"Zr–Rh": 2.8}, "neighbours": {"Zr1": "6 Rh (2 at 2.80 and 4 at 2.92 Å) and 8 Zr at 3.14 to 3.44 Å", "Zr2": "2 Rh at 2.84 Å and 10 Zr at 2.94 to 3.44 Å", "Rh": "8 Zr (2 at 2.80, 2 at 2.84 and 4 at 2.92 Å) and 2 Rh at 3.25 Å"}, "lowest_mixture_of_other_formulas": [{"formula": "Zr7Rh3", "space_group": "P6_3mc", "share_of_atoms": 0.833, "formation_energy_eV_per_atom": -0.532, "structure_is_from": "Alexandria"}, {"formula": "ZrRh", "space_group": "Pnma", "share_of_atoms": 0.167, "formation_energy_eV_per_atom": -0.871, "structure_is_from": "the Materials Project"}], "energy_above_that_mixture_meV_per_atom": 42}, "measured": ["Measured on Zr2Rh (I4/mcm): band gap 0 eV (a metal, no gap).", "Measured on RhZr2 (CuAl2 type): band gap 0 eV (a metal, no gap)."], "notes_on_the_results": {"notes": ["The crystal lies 45 meV per atom above another structure of this formula, one built by analogy with a form of Ti₂Rh, in space group I4/mmm. That structure has a formation energy of −0.591 eV per atom and 19.3 Å³ per atom, and is listed with 3 atoms in its primitive cell. On its own mesh of k-points, that structure's gap is zero in r²SCAN.", "Another structure of this formula, a measured one (COD 1524522) in space group I4/mcm, lies 38 meV per atom below the crystal.", "The magnetic order is undecided, since the lowest states are too close to rank with confidence. DFT often gives a metal weak moments that the real one lacks, so this one's may not be real."]}, "run_times": {"relaxation_and_ground_state": ["The learned potential PET-MAD, first guess at the structure, which DFT may not use (6 atoms): 13 s on 4 vCPUs (AMD EPYC).", "r²SCAN single point, 7 runs: from 5 s (6 atoms, 288 k-points, light settings) to 58 s (12 atoms, 144 k-points, spin-polarised, light settings) on 4 vCPUs, summing to 2.5 min.", "r²SCAN single point, 4 runs (spin-polarised): from 6 s (12 atoms, 144 k-points, light settings) to 29 s (6 atoms, 864 k-points) on 16 vCPUs, summing to 74 s.", "r²SCAN relaxation, 2 runs (6 atoms, 6 steps): 16 s (864 k-points) and 17 s (360 k-points, spin-polarised) on 16 vCPUs (Intel Xeon).", "r²SCAN single point with band energies (6 atoms, 864 k-points, bands at 334 k-points, spin-polarised): 41 s on 16 vCPUs (Intel Xeon).", "Together these used 50 vCPU-minutes."]}}